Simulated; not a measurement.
{"series": "Core levels of the products of the adsorption of MoO2Cl2 on metals with adsorbed O", "what_changes": "the metal, with its usual cover of O", "about": "These values are gathered from the members' own records, and the series may have further members that aren't given here. A pair of members is compared in the methods that have both. The methods disagree on it if two put it in opposite orders, each by more than any stated margin, and it's otherwise too close to tell if one is within that margin. Signs are counted likewise. A percentage is null where the mean size is within the margin. Agreement between methods doesn't show that they're right.", "quantities": [{"quantity": "Mo 3d5/2 binding energy from the Fermi level, in eV", "methods_and_checks": ["Plane-wave PAW DFT in VASP 6.6.1, as the difference of total energies with and without a core hole, corrected on a surface for the hole's periodic images. Each functional takes the same structure, which r²SCAN+rVV10 in our DFT code relaxed, mostly from a learned potential's proposal. Each element's binding energies are tied to one measured line, so the functionals' agreement on their size shows little, and it's their changes between members that test them. The runs have a frozen core, and on our test molecules r²SCAN's 2p shifts of Al, Si, P and S were on average 6 to 7% larger than all-electron PySCF's, by up to 0.6 eV, and some metals' were off by as large a share or more. A small shift whose initial- and final-state parts nearly cancel can be off by a larger one. A member with unlike atoms of an element gives the sort that its note names. Unless the quantity names an element, that atom can be of another element from one member to the next, as the one that binds comes first. Outside metals each face has its own zero, its vacuum level, so a change of binding energy between faces includes that of their potentials, and spectra wouldn't show it as it stands. Members can differ in their site and coverage, and their own records have the known errors."], "members": [{"member": "Ru(0001), with a quarter layer of O in hcp hollows (2×2)", "note": "3d5/2 of Mo in ClMoO2, bonded to 2 O and Cl, and to O of the surface; its sort is unchecked against measurements", "r²SCAN": 229.93, "RPBE": 229.73, "PBEsol": 229.69}, {"member": "W(110), with half a layer of O in threefold hollows (2×1)", "note": "3d5/2 of Mo in ClMoO2, bonded to 2 O and Cl, and to 2 W of the surface; its sort is unchecked against measurements", "r²SCAN": 229.01, "RPBE": 228.86, "PBEsol": 228.85}], "agreement": {"margin": 0.1, "all methods": {"on_each_member's_sign": {"agree": 2, "disagree": 0}, "on_each_pair's_order": {"agree": 1, "disagree": 0}}, "RPBE against r²SCAN": {"on_each_member's_sign": {"agree": 2, "disagree": 0}, "on_each_pair's_order": {"agree": 1, "disagree": 0}, "mean_difference": -0.175, "mean_absolute_difference_as_percent_of_the_mean_size": 0.1, "mean_absolute_difference_in_changes_between_members_as_percent_of_their_mean_size": 5.4}, "PBEsol against r²SCAN": {"on_each_member's_sign": {"agree": 2, "disagree": 0}, "on_each_pair's_order": {"agree": 1, "disagree": 0}, "mean_difference": -0.2, "mean_absolute_difference_as_percent_of_the_mean_size": 0.1, "mean_absolute_difference_in_changes_between_members_as_percent_of_their_mean_size": 8.7}}}, {"quantity": "shift from free MoO2Cl2's Mo bonded to 2 O and 2 Cl, in eV", "methods_and_checks": ["Plane-wave PAW DFT in VASP 6.6.1, as the difference of total energies with and without a core hole, corrected on a surface for the hole's periodic images. Each functional takes the same structure, which r²SCAN+rVV10 in our DFT code relaxed, mostly from a learned potential's proposal. Each element's binding energies are tied to one measured line, so the functionals' agreement on their size shows little, and it's their changes between members that test them. The runs have a frozen core, and on our test molecules r²SCAN's 2p shifts of Al, Si, P and S were on average 6 to 7% larger than all-electron PySCF's, by up to 0.6 eV, and some metals' were off by as large a share or more. A small shift whose initial- and final-state parts nearly cancel can be off by a larger one. A member with unlike atoms of an element gives the sort that its note names. Unless the quantity names an element, that atom can be of another element from one member to the next, as the one that binds comes first. Outside metals each face has its own zero, its vacuum level, so a change of binding energy between faces includes that of their potentials, and spectra wouldn't show it as it stands. Members can differ in their site and coverage, and their own records have the known errors."], "members": [{"member": "Ru(0001), with a quarter layer of O in hcp hollows (2×2)", "note": "3d5/2 of Mo in ClMoO2, bonded to 2 O and Cl, and to O of the surface; counted from free MoO2Cl2's Mo bonded to 2 O and 2 Cl; its sort is unchecked against measurements", "r²SCAN": -4.48, "RPBE": -4.4, "PBEsol": -4.15}, {"member": "W(110), with half a layer of O in threefold hollows (2×1)", "note": "3d5/2 of Mo in ClMoO2, bonded to 2 O and Cl, and to 2 W of the surface; counted from free MoO2Cl2's Mo bonded to 2 O and 2 Cl; its sort is unchecked against measurements", "r²SCAN": -5.52, "RPBE": -5.42, "PBEsol": -5.14}], "agreement": {"margin": 0.1, "all methods": {"on_each_member's_sign": {"agree": 2, "disagree": 0}, "on_each_pair's_order": {"agree": 1, "disagree": 0}}, "RPBE against r²SCAN": {"on_each_member's_sign": {"agree": 2, "disagree": 0}, "on_each_pair's_order": {"agree": 1, "disagree": 0}, "mean_difference": 0.09, "mean_absolute_difference_as_percent_of_the_mean_size": 1.8, "mean_absolute_difference_in_changes_between_members_as_percent_of_their_mean_size": 1.9}, "PBEsol against r²SCAN": {"on_each_member's_sign": {"agree": 2, "disagree": 0}, "on_each_pair's_order": {"agree": 1, "disagree": 0}, "mean_difference": 0.355, "mean_absolute_difference_as_percent_of_the_mean_size": 7.1, "mean_absolute_difference_in_changes_between_members_as_percent_of_their_mean_size": 4.8}}}, {"quantity": "Cl 2p3/2 binding energy from the Fermi level, in eV", "methods_and_checks": ["Plane-wave PAW DFT in VASP 6.6.1, as the difference of total energies with and without a core hole, corrected on a surface for the hole's periodic images. Each functional takes the same structure, which r²SCAN+rVV10 in our DFT code relaxed, mostly from a learned potential's proposal. Each element's binding energies are tied to one measured line, so the functionals' agreement on their size shows little, and it's their changes between members that test them. The runs have a frozen core, and on our test molecules r²SCAN's 2p shifts of Al, Si, P and S were on average 6 to 7% larger than all-electron PySCF's, by up to 0.6 eV, and some metals' were off by as large a share or more. A small shift whose initial- and final-state parts nearly cancel can be off by a larger one. A member with unlike atoms of an element gives the sort that its note names. Unless the quantity names an element, that atom can be of another element from one member to the next, as the one that binds comes first. Outside metals each face has its own zero, its vacuum level, so a change of binding energy between faces includes that of their potentials, and spectra wouldn't show it as it stands. Members can differ in their site and coverage, and their own records have the known errors."], "members": [{"member": "Ru(0001), with a quarter layer of O in hcp hollows (2×2)", "note": "2p3/2 of Cl, bonded to 2 Ru of the surface; its sort is unchecked against measurements", "r²SCAN": 198.25, "RPBE": 198.33, "PBEsol": 198.4}, {"member": "W(110), with half a layer of O in threefold hollows (2×1)", "note": "2p3/2 of Cl, bonded to 3 W of the surface; its sort is unchecked against measurements", "r²SCAN": 199.16, "RPBE": 199.23, "PBEsol": 199.27}], "agreement": {"margin": 0.1, "all methods": {"on_each_member's_sign": {"agree": 2, "disagree": 0}, "on_each_pair's_order": {"agree": 1, "disagree": 0}}, "RPBE against r²SCAN": {"on_each_member's_sign": {"agree": 2, "disagree": 0}, "on_each_pair's_order": {"agree": 1, "disagree": 0}, "mean_difference": 0.075, "mean_absolute_difference_as_percent_of_the_mean_size": 0.0, "mean_absolute_difference_in_changes_between_members_as_percent_of_their_mean_size": 1.1}, "PBEsol against r²SCAN": {"on_each_member's_sign": {"agree": 2, "disagree": 0}, "on_each_pair's_order": {"agree": 1, "disagree": 0}, "mean_difference": 0.13, "mean_absolute_difference_as_percent_of_the_mean_size": 0.1, "mean_absolute_difference_in_changes_between_members_as_percent_of_their_mean_size": 4.4}}}, {"quantity": "shift from free MoO2Cl2's Cl bonded to Mo, in eV", "methods_and_checks": ["Plane-wave PAW DFT in VASP 6.6.1, as the difference of total energies with and without a core hole, corrected on a surface for the hole's periodic images. Each functional takes the same structure, which r²SCAN+rVV10 in our DFT code relaxed, mostly from a learned potential's proposal. Each element's binding energies are tied to one measured line, so the functionals' agreement on their size shows little, and it's their changes between members that test them. The runs have a frozen core, and on our test molecules r²SCAN's 2p shifts of Al, Si, P and S were on average 6 to 7% larger than all-electron PySCF's, by up to 0.6 eV, and some metals' were off by as large a share or more. A small shift whose initial- and final-state parts nearly cancel can be off by a larger one. A member with unlike atoms of an element gives the sort that its note names. Unless the quantity names an element, that atom can be of another element from one member to the next, as the one that binds comes first. Outside metals each face has its own zero, its vacuum level, so a change of binding energy between faces includes that of their potentials, and spectra wouldn't show it as it stands. Members can differ in their site and coverage, and their own records have the known errors."], "members": [{"member": "Ru(0001), with a quarter layer of O in hcp hollows (2×2)", "note": "2p3/2 of Cl, bonded to 2 Ru of the surface; counted from free MoO2Cl2's Cl bonded to Mo; its sort is unchecked against measurements", "r²SCAN": -3.08, "RPBE": -3.08, "PBEsol": -2.87}, {"member": "W(110), with half a layer of O in threefold hollows (2×1)", "note": "2p3/2 of Cl, bonded to 3 W of the surface; counted from free MoO2Cl2's Cl bonded to Mo; its sort is unchecked against measurements", "r²SCAN": -2.3, "RPBE": -2.32, "PBEsol": -2.15}], "agreement": {"margin": 0.1, "all methods": {"on_each_member's_sign": {"agree": 2, "disagree": 0}, "on_each_pair's_order": {"agree": 1, "disagree": 0}}, "RPBE against r²SCAN": {"on_each_member's_sign": {"agree": 2, "disagree": 0}, "on_each_pair's_order": {"agree": 1, "disagree": 0}, "mean_difference": -0.01, "mean_absolute_difference_as_percent_of_the_mean_size": 0.4, "mean_absolute_difference_in_changes_between_members_as_percent_of_their_mean_size": 2.6}, "PBEsol against r²SCAN": {"on_each_member's_sign": {"agree": 2, "disagree": 0}, "on_each_pair's_order": {"agree": 1, "disagree": 0}, "mean_difference": 0.18, "mean_absolute_difference_as_percent_of_the_mean_size": 6.7, "mean_absolute_difference_in_changes_between_members_as_percent_of_their_mean_size": 7.7}}}, {"quantity": "O 1s binding energy from the Fermi level, in eV", "methods_and_checks": ["Plane-wave PAW DFT in VASP 6.6.1, as the difference of total energies with and without a core hole, corrected on a surface for the hole's periodic images. Each functional takes the same structure, which r²SCAN+rVV10 in our DFT code relaxed, mostly from a learned potential's proposal. Each element's binding energies are tied to one measured line, so the functionals' agreement on their size shows little, and it's their changes between members that test them. The runs have a frozen core, and on our test molecules r²SCAN's 2p shifts of Al, Si, P and S were on average 6 to 7% larger than all-electron PySCF's, by up to 0.6 eV, and some metals' were off by as large a share or more. A small shift whose initial- and final-state parts nearly cancel can be off by a larger one. A member with unlike atoms of an element gives the sort that its note names. Unless the quantity names an element, that atom can be of another element from one member to the next, as the one that binds comes first. Outside metals each face has its own zero, its vacuum level, so a change of binding energy between faces includes that of their potentials, and spectra wouldn't show it as it stands. Members can differ in their site and coverage, and their own records have the known errors."], "members": [{"member": "Ru(0001), with a quarter layer of O in hcp hollows (2×2)", "note": "1s of O in ClMoO2, bonded to Mo, and to Ru of the surface; its sort is unchecked against measurements", "r²SCAN": 529.93, "RPBE": 529.98, "PBEsol": 530.17}, {"member": "W(110), with half a layer of O in threefold hollows (2×1)", "note": "1s of O in ClMoO2, bonded to Mo, and to 3 W of the surface; its sort is unchecked against measurements", "r²SCAN": 530.72, "RPBE": 530.8, "PBEsol": 531.02}], "agreement": {"margin": 0.1, "all methods": {"on_each_member's_sign": {"agree": 2, "disagree": 0}, "on_each_pair's_order": {"agree": 1, "disagree": 0}}, "RPBE against r²SCAN": {"on_each_member's_sign": {"agree": 2, "disagree": 0}, "on_each_pair's_order": {"agree": 1, "disagree": 0}, "mean_difference": 0.065, "mean_absolute_difference_as_percent_of_the_mean_size": 0.0, "mean_absolute_difference_in_changes_between_members_as_percent_of_their_mean_size": 3.8}, "PBEsol against r²SCAN": {"on_each_member's_sign": {"agree": 2, "disagree": 0}, "on_each_pair's_order": {"agree": 1, "disagree": 0}, "mean_difference": 0.27, "mean_absolute_difference_as_percent_of_the_mean_size": 0.1, "mean_absolute_difference_in_changes_between_members_as_percent_of_their_mean_size": 7.6}}}, {"quantity": "shift from free MoO2Cl2's O bonded to Mo, in eV", "methods_and_checks": ["Plane-wave PAW DFT in VASP 6.6.1, as the difference of total energies with and without a core hole, corrected on a surface for the hole's periodic images. Each functional takes the same structure, which r²SCAN+rVV10 in our DFT code relaxed, mostly from a learned potential's proposal. Each element's binding energies are tied to one measured line, so the functionals' agreement on their size shows little, and it's their changes between members that test them. The runs have a frozen core, and on our test molecules r²SCAN's 2p shifts of Al, Si, P and S were on average 6 to 7% larger than all-electron PySCF's, by up to 0.6 eV, and some metals' were off by as large a share or more. A small shift whose initial- and final-state parts nearly cancel can be off by a larger one. A member with unlike atoms of an element gives the sort that its note names. Unless the quantity names an element, that atom can be of another element from one member to the next, as the one that binds comes first. Outside metals each face has its own zero, its vacuum level, so a change of binding energy between faces includes that of their potentials, and spectra wouldn't show it as it stands. Members can differ in their site and coverage, and their own records have the known errors."], "members": [{"member": "Ru(0001), with a quarter layer of O in hcp hollows (2×2)", "note": "1s of O in ClMoO2, bonded to Mo, and to Ru of the surface; counted from free MoO2Cl2's O bonded to Mo; its sort is unchecked against measurements", "r²SCAN": -3.26, "RPBE": -3.25, "PBEsol": -3.0}, {"member": "W(110), with half a layer of O in threefold hollows (2×1)", "note": "1s of O in ClMoO2, bonded to Mo, and to 3 W of the surface; counted from free MoO2Cl2's O bonded to Mo; its sort is unchecked against measurements", "r²SCAN": -2.59, "RPBE": -2.57, "PBEsol": -2.3}], "agreement": {"margin": 0.1, "all methods": {"on_each_member's_sign": {"agree": 2, "disagree": 0}, "on_each_pair's_order": {"agree": 1, "disagree": 0}}, "RPBE against r²SCAN": {"on_each_member's_sign": {"agree": 2, "disagree": 0}, "on_each_pair's_order": {"agree": 1, "disagree": 0}, "mean_difference": 0.015, "mean_absolute_difference_as_percent_of_the_mean_size": 0.5, "mean_absolute_difference_in_changes_between_members_as_percent_of_their_mean_size": 1.5}, "PBEsol against r²SCAN": {"on_each_member's_sign": {"agree": 2, "disagree": 0}, "on_each_pair's_order": {"agree": 1, "disagree": 0}, "mean_difference": 0.275, "mean_absolute_difference_as_percent_of_the_mean_size": 9.4, "mean_absolute_difference_in_changes_between_members_as_percent_of_their_mean_size": 4.5}}}, {"quantity": "shift from the substrate's own line, of a surface atom that the species has changed, in eV", "methods_and_checks": ["Plane-wave PAW DFT in VASP 6.6.1, as the difference of total energies with and without a core hole, corrected on a surface for the hole's periodic images. Each functional takes the same structure, which r²SCAN+rVV10 in our DFT code relaxed, mostly from a learned potential's proposal. Each element's binding energies are tied to one measured line, so the functionals' agreement on their size shows little, and it's their changes between members that test them. The runs have a frozen core, and on our test molecules r²SCAN's 2p shifts of Al, Si, P and S were on average 6 to 7% larger than all-electron PySCF's, by up to 0.6 eV, and some metals' were off by as large a share or more. A small shift whose initial- and final-state parts nearly cancel can be off by a larger one. A member with unlike atoms of an element gives the sort that its note names. Unless the quantity names an element, that atom can be of another element from one member to the next, as the one that binds comes first. Outside metals each face has its own zero, its vacuum level, so a change of binding energy between faces includes that of their potentials, and spectra wouldn't show it as it stands. Members can differ in their site and coverage, and their own records have the known errors."], "members": [{"member": "Ru(0001), with a quarter layer of O in hcp hollows (2×2)", "note": "3d5/2 of surface Ru bonded to 9 Ru, and to O of the species; its sort is unchecked against measurements", "r²SCAN": -0.08, "RPBE": -0.07, "PBEsol": -0.05}, {"member": "W(110), with half a layer of O in threefold hollows (2×1)", "note": "4f7/2 of surface W bonded to O and 10 W, and to O and Mo of the species; its sort is unchecked against measurements", "r²SCAN": 0.1, "RPBE": 0.09, "PBEsol": 0.08}], "agreement": {"margin": 0.1, "all methods": {"on_each_member's_sign": {"agree": 0, "disagree": 0, "too_close_to_tell": 2}, "on_each_pair's_order": {"agree": 1, "disagree": 0}}, "RPBE against r²SCAN": {"on_each_member's_sign": {"agree": 0, "disagree": 0, "too_close_to_tell": 2}, "on_each_pair's_order": {"agree": 1, "disagree": 0}, "mean_difference": 0.0, "mean_absolute_difference_as_percent_of_the_mean_size": null, "mean_absolute_difference_in_changes_between_members_as_percent_of_their_mean_size": 11.1}, "PBEsol against r²SCAN": {"on_each_member's_sign": {"agree": 0, "disagree": 0, "too_close_to_tell": 2}, "on_each_pair's_order": {"agree": 1, "disagree": 0}, "mean_difference": 0.005, "mean_absolute_difference_as_percent_of_the_mean_size": null, "mean_absolute_difference_in_changes_between_members_as_percent_of_their_mean_size": 27.8}}}]}